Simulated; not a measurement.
{"material": "amorphous Si₈₁Y₁₄Al₅ oxynitride with 56% N", "family": "silicate glasses and oxynitrides", "design": {"base": "Si", "second": "Y", "second_percent": 14, "third": "Al", "third_percent": 5, "fourth": null, "fourth_percent": 0, "nitrogen": 56}, "nominal_atomic_percent": {"Al": 2.01, "N": 33.49, "O": 26.32, "Si": 32.55, "Y": 5.63}, "method": "One cell of this glass, which learned potentials quenched from the melt and DFT then relaxed. One cell's values scatter about the glass's. Springs kept the hot anions from pairing. So fast a quench leaves more disorder than a real glass has, and the composition may really crystallise or unmix. VASP then calculated the cells in r²SCAN+rVV10 at one k-point, without spin. A cell counts as relaxed if no force is over 0.15 eV/Å. A learned potential proposes how the ions follow a strain or a field, and directions in which it slides are pinned. That can leave one cell's modulus a fifth too high. The moduli are Voigt's averages, an upper bound. Neighbours are counted within 1.32 times the cation's usual distance to its three nearest anions, and their means are over the cations. The mean bond length averages each kind of bond's median. The formation energy is from the elements' crystals and molecules, whose runs had their own cutoff and k-meshes, with no correction. The electrons' responses are plain r²SCAN's. The spectrum is of independent electrons on a finer mesh, with the empty bands raised by HSE06's shift. Tauc's line is fitted where α is 30,000 to 200,000 per cm, and no gap is given where it ends well below the cells' lowest transitions. The index is at 633 nm, from ε∞ in a finite field, with that spectrum's dispersion.", "check_against_measurements": {"summary": "Against measurements on dense films and bulk glasses of oxides and oxynitrides, this method's mean error, and its root-mean-square error in a change, were: density 1% low and 5% (45 cases); Young's modulus 18% low and 21% (29 cases); index 1% high and 3% (34 cases); dielectric constant κ 3% low and 37% (76 cases); Tauc gap 13% low and 23% (31 cases, and 1 with no value). Over amorphous materials of all sorts, they were 1% high and 2% for 50 bond lengths, and 1% high and 13% for 53 coordination numbers. No formation energy or thermal conductivity was compared.", "properties": {"density": {"bar": "met", "least_change_taken_as_resolved": "12%"}, "Young's modulus": {"bar": "missed, with an error in a change of 21% (23% among films), against a bar of 11% and 64% for predicting no change", "least_change_taken_as_resolved": "26%"}, "refractive index": {"bar": "missed, with an error in a change of 4.1% among films, against a bar of 3.5% and 19% for predicting no change", "least_change_taken_as_resolved": "7%"}, "dielectric constant κ": {"bar": "missed, with an error in a change of 37% (45% among films), against a bar of 15% and 90% for predicting no change", "least_change_taken_as_resolved": "45%"}, "Tauc gap": {"bar": "missed, with an error in a change of 23%, against a bar of 9% and 39% for predicting no change", "least_change_taken_as_resolved": "26%"}, "mean bond length": {"bar": "missed, with an error in a change of 2.7% among films, against a bar of 2% and 22% for predicting no change", "least_change_taken_as_resolved": "4%"}, "mean coordination number": {"bar": "missed, with an error in a change of 13% (15% among films), against a bar of 10% and 69% for predicting no change", "least_change_taken_as_resolved": "17%"}}}, "atoms_in_the_cell": {"Al": 2, "N": 33, "O": 25, "Si": 32, "Y": 5}, "density_g_per_cm3": 3.257, "youngs_modulus_gpa": 158.503, "mean_coordination": 4.308, "mean_bond_length_angstrom": 1.833, "formation_energy_ev_per_atom": -1.929, "bulk_modulus_gpa": 98.745, "shear_modulus_gpa": 64.303, "failures": [], "structure_from_the_learned_potential": {"cubic_cell_side_angstrom": 10.498, "positions_angstrom": {"Al": [[5.926, 9.69, 7.01], [4.14, 1.941, 10.147]], "N": [[8.256, 0.165, 4.3], [7.386, 0.205, 7.643], [9.632, 0.162, 1.699], [9.089, 3.935, 8.613], [0.019, 9.554, 4.181], [6.59, 7.04, 0.837], [5.575, 8.536, 8.603], [9.661, 3.13, 0.918], [5.121, 2.585, 1.018], [2.823, 9.141, 8.528], [7.813, 1.879, 9.931], [10.015, 1.42, 5.95], [1.072, 3.356, 7.355], [7.52, 2.619, 4.959], [5.355, 0.827, 9.276], [2.9, 10.258, 3.794], [7.591, 1.95, 2.224], [5.343, 5.28, 5.545], [9.978, 4.08, 5.128], [10.027, 2.442, 3.392], [1.894, 2.8, 5.012], [6.5, 3.041, 7.817], [9.282, 8.286, 0.813], [6.826, 4.319, 0.588], [6.176, 4.322, 3.101], [2.041, 1.053, 7.394], [4.388, 10.381, 6.24], [6.868, 5.88, 8.623], [2.248, 5.63, 5.587], [3.641, 6.91, 7.36], [7.866, 8.507, 2.992], [6.685, 8.154, 6.108], [4.119, 9.426, 0.426]], "O": [[0.754, 6.264, 0.975], [7.915, 5.017, 6.458], [9.583, 10.186, 9.358], [1.253, 4.889, 3.238], [10.294, 6.609, 4.712], [3.649, 4.078, 6.886], [6.845, 9.616, 0.516], [10.09, 5.858, 6.983], [5.441, 1.274, 4.149], [0.269, 1.997, 9.383], [9.618, 9.426, 6.757], [0.138, 7.597, 9.234], [8.852, 5.833, 0.148], [1.995, 7.623, 3.735], [2.593, 0.951, 9.981], [8.158, 8.178, 8.425], [5.468, 9.342, 3.892], [3.623, 6.933, 10.059], [7.982, 5.821, 4.268], [4.11, 5.224, 1.505], [1.233, 9.49, 0.369], [5.811, 7.006, 3.629], [1.896, 9.131, 6.029], [2.912, 3.151, 9.474], [1.173, 5.338, 8.799]], "Si": [[3.943, 5.701, 6.309], [9.338, 2.729, 9.819], [6.635, 8.288, 4.314], [5.538, 9.77, 10.024], [7.205, 5.829, 10.326], [0.69, 3.54, 3.99], [6.848, 7.456, 7.793], [1.794, 2.064, 8.837], [1.058, 1.932, 6.321], [6.3, 5.537, 4.213], [5.367, 4.203, 1.65], [10.098, 6.955, 0.103], [7.617, 8.323, 1.269], [7.533, 4.391, 7.896], [9.355, 1.831, 1.951], [1.311, 6.228, 4.255], [6.795, 1.537, 8.574], [2.873, 10.076, 7.038], [6.851, 2.493, 0.736], [2.651, 9.803, 10.15], [8.688, 9.686, 8.1], [7.103, 1.426, 3.837], [1.733, 9.218, 4.303], [9.587, 10.359, 5.412], [9.141, 9.702, 3.103], [2.181, 4.035, 6.196], [3.982, 7.788, 8.703], [10.097, 9.705, 0.338], [9.189, 5.542, 5.504], [4.392, 10.435, 4.47], [9.164, 2.589, 4.975], [0.009, 4.606, 7.971]], "Y": [[4.523, 7.508, 1.662], [5.483, 3.023, 5.81], [1.229, 7.357, 7.468], [2.345, 5.178, 0.082], [8.444, 4.589, 2.267]]}}, "structure_relaxed_by_dft": {"cubic_cell_side_angstrom": 10.482, "positions_angstrom": {"Al": [[5.923, 9.672, 6.997], [4.132, 1.932, 10.138]], "N": [[8.253, 0.165, 4.283], [7.384, 0.195, 7.628], [9.613, 0.151, 1.692], [9.072, 3.924, 8.593], [0.026, 9.539, 4.174], [6.568, 7.027, 0.842], [5.568, 8.531, 8.589], [9.659, 3.126, 0.915], [5.106, 2.576, 1.026], [2.817, 9.131, 8.515], [7.8, 1.881, 9.911], [9.991, 1.411, 5.95], [1.072, 3.349, 7.349], [7.512, 2.621, 4.938], [5.352, 0.829, 9.262], [2.905, 10.256, 3.772], [7.588, 1.946, 2.214], [5.348, 5.286, 5.566], [9.958, 4.08, 5.106], [10.022, 2.433, 3.381], [1.891, 2.795, 5.001], [6.493, 3.027, 7.787], [9.268, 8.263, 0.82], [6.809, 4.308, 0.601], [6.146, 4.318, 3.117], [2.042, 1.052, 7.377], [4.39, 10.371, 6.232], [6.848, 5.864, 8.617], [2.244, 5.625, 5.569], [3.621, 6.905, 7.354], [7.85, 8.485, 2.995], [6.676, 8.132, 6.102], [4.112, 9.414, 0.429]], "O": [[0.773, 6.261, 0.98], [7.899, 5.019, 6.446], [9.574, 10.172, 9.343], [1.253, 4.886, 3.224], [10.281, 6.609, 4.695], [3.643, 4.073, 6.878], [6.84, 9.602, 0.518], [10.069, 5.858, 6.97], [5.431, 1.289, 4.133], [0.271, 1.992, 9.367], [9.624, 9.39, 6.75], [0.141, 7.597, 9.226], [8.843, 5.815, 0.154], [2.007, 7.621, 3.71], [2.59, 0.947, 9.956], [8.154, 8.153, 8.416], [5.478, 9.348, 3.901], [3.621, 6.926, 10.047], [7.96, 5.832, 4.265], [4.098, 5.219, 1.513], [1.233, 9.469, 0.38], [5.774, 7.003, 3.629], [1.904, 9.126, 6.008], [2.914, 3.149, 9.464], [1.176, 5.342, 8.786]], "Si": [[3.937, 5.702, 6.308], [9.327, 2.72, 9.804], [6.628, 8.274, 4.319], [5.528, 9.759, 10.013], [7.19, 5.816, 10.324], [0.692, 3.535, 3.978], [6.838, 7.433, 7.789], [1.793, 2.067, 8.814], [1.051, 1.925, 6.309], [6.276, 5.539, 4.217], [5.348, 4.187, 1.661], [10.088, 6.937, 0.107], [7.6, 8.303, 1.272], [7.514, 4.384, 7.882], [9.355, 1.82, 1.941], [1.313, 6.232, 4.235], [6.789, 1.527, 8.555], [2.878, 10.067, 7.029], [6.834, 2.483, 0.728], [2.646, 9.785, 10.138], [8.681, 9.661, 8.088], [7.099, 1.429, 3.819], [1.738, 9.217, 4.288], [9.571, 10.334, 5.408], [9.133, 9.673, 3.093], [2.175, 4.031, 6.183], [3.974, 7.781, 8.689], [10.081, 9.681, 0.338], [9.175, 5.538, 5.496], [4.391, 10.435, 4.461], [9.152, 2.577, 4.961], [0.008, 4.605, 7.962]], "Y": [[4.488, 7.488, 1.664], [5.466, 3.022, 5.793], [1.209, 7.367, 7.448], [2.355, 5.16, 0.075], [8.432, 4.57, 2.295]]}}, "run_times": ["melt and quench on the learned potential PET-MAD-S 1.6 (with VASP's single points, to correct its pressure), 6 runs (97 to 102 atoms): 4,097 to 6,505 s each on 4 vCPUs (AMD EPYC, Intel Xeon).", "r²SCAN+rVV10 relaxation in VASP, 6 runs (97 to 102 atoms): 164 to 439 s each on 16 vCPUs (AMD EPYC, Intel Xeon).", "r²SCAN response to a field in VASP, 4 runs (97 to 102 atoms): 636 to 1,501 s each on 16 vCPUs (AMD EPYC, Intel Xeon).", "r²SCAN+rVV10 force constants in VASP, 4 runs (97 to 102 atoms): 346 to 891 s each on 16 vCPUs (AMD EPYC).", "r²SCAN+rVV10 elastic constants in VASP, 6 runs (97 to 102 atoms): 531 to 984 s each on 16 vCPUs (AMD EPYC, Intel Xeon).", "HSE06 levels in VASP, 4 runs (97 to 102 atoms): 83 to 101 s each on 16 vCPUs (AMD EPYC, Intel Xeon).", "r²SCAN optical spectrum in VASP, 4 runs (97 to 102 atoms): 305 to 882 s each on 16 vCPUs (AMD EPYC, Intel Xeon)."]}